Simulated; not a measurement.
{"subject": "A step of wet etching: the Si–O bond of Si(CH₃)–O at a corner of the cage Si₄O₆, whose other corners bear H, attacked in water by H₃PO₄, with 3 further water molecules", "context": "The cluster is a free molecule that stands for one site of a low-k organosilicate, with no lattice to hold it. The etchant is met in hot phosphoric acid. Clusters and etchants are crossed systematically, so this needn't be a workable etch, and one step's rate isn't a film's etch rate.", "cluster_smiles": "C[Si:1]12O[SiH]3O[SiH](O[SiH](O3)[O:2]1)O2", "etchant_smiles": "[OH:3]P(O)(O)=O", "numbered_atoms": "1 is the centre, 2 leaves it, and 3 or an atom like it attacks. Protons on N, O, S and halogens are free to move, so the names are of the starting forms.", "total_charge": 0, "method": {"search": "A learned potential (OrbMol-v2), with a correction for the solvent that we fitted to DFT, searched at random for the complexes, intermediates and saddles, with protons passing directly or by way of the other molecules. It kept only paths on which the named etchant breaks the named bond, though a water may bind the centre too, and which leave the cluster's other bonds whole. So an attack by another of the molecules, on another bond or on a capping group may be faster. Most of that search ran on a quicker network that we taught to copy the potential, which then refined the lowest. All structures are closed shells, so no path by way of radicals, or of the solid's own electrons and holes, was searched.", "structures_and_vibrations": "B3LYP-D4 in PySCF, in a C-PCM continuum of water with SMD's radii (but at least 2 Å for metals), then converged the lowest candidates, followed each saddle downhill to both its ends by relaxations in short steps, and gave the vibrations, by differences of its forces. Its basis is def2-SVP on H to F, and def2-TZVP on heavier atoms without the main groups' f functions, with diffuse functions on N, chalcogens and halogens. Every structure, vibration and energy here is from DFT or beyond. ", "energies": "Final energies are single points by PySCF, in the def2-TZVPD basis with density fitting, in SMD's continuum of water at 25 °C, with SMD18's radii for Br and I and at least 2 Å for each metal. Elements past Kr have def2's scalar-relativistic core potentials, and there is no other relativity, no spin–orbit coupling and no counterpoise correction. The second continuum is C-PCM, with 1.2 times the van der Waals radii (1.32 Å for H, and at least 2.4 Å for metals) and no surface tensions. The values in a vacuum are on the same structures. There most ions with two or more negative charges don't bind their last electrons, which only the basis holds in. CCSD(T) is a composite estimate of its basis limit in a vacuum, with ωB97M-V's solvation energy added: Hartree–Fock in quadruple zeta, MP2's correlation extrapolated from triple and quadruple zeta (both by PySCF), and Psi4's DLPNO-CCSD(T) less its local MP2 in triple zeta, with its normal cut-offs, but for a tight one on pairs and looser ones on triples. The bases are jun-cc-pV(n+d)Z for H, B to F and Al to Cl, cc-pwCVnZ for the d block, and aug-cc-pwCVnZ less its highest diffuse shell for the heavier p block, with core potentials from Cu on. The d block's outer cores and the heavier p block's d shells are correlated, and other cores are frozen. On 14 small reactions of ours, the local approximation was 0.014 eV (0.6% of their mean size) from canonical CCSD(T) on average, and at most 0.04 eV (3%), and bound every complex a little too weakly.", "charges_and_bond_orders": "Charges, Wiberg's bond orders (both in intrinsic atomic orbitals) and frontier levels are ωB97M-V's in SMD. Atoms are numbered by their lines in that point's own structure, and angles are in degrees.", "free_energies": "A free energy adds to each method's energy the zero-point and thermal terms of a rigid rotor and harmonic oscillator, with Grimme's free-rotor entropy for soft modes, at 1 mol/L. Each state is the lowest arrangement that was found for it, with no symmetry number or entropy of conformers, so values are for one bond. Changes of conformer and of hydrogen bonds, the moves of protons away from an intermediate's centre or within the reactants' and products' complexes, and a metal's uptake of water are all taken to be fast.", "barriers_and_rates": "The barrier is the largest rise in free energy along the path, from the separate reactants, their complex, or any intermediate that is reached before that rise's top. B3LYP-D4, with estimated thermal terms, judges which minima off the path are so reached. But where such a minimum seemed deep enough to raise the barrier, and its way in lay within about 30 kJ/mol of that top, ωB97M-V at 25 °C settles it for all methods. Every method's barrier is along the path that is lowest by ωB97M-V, which needn't be its own lowest. Rates are Eyring's, with no tunnelling or recrossing. The continuum is that of pure water at 25 °C at every temperature, which is a rough stand-in for a hot or concentrated bath, and its own entropy is counted in the energy. Bringing molecules together costs a gas's entropy here, so a barrier from the separate reactants probably grows too fast with temperature, by roughly 15 kJ/mol in 100 K, and these rates give no reliable activation energy."}, "known_errors": "These calculations missed their check against measurements, in every method. On 31 measured rates of molecules in water, ωB97M-V's barriers are 13 kJ/mol (17%) off on average, which is over a hundredfold in rate. It orders 49 of 53 clearly different pairs of molecules' rates rightly, but its differences are about as far off as the measured ones are large. Against 19 etch rates of Si, Ge and their compounds, each taken as one site's barrier, it's 27 kJ/mol (30%) off, and orders only 16 of 21 clear pairs rightly, so it doesn't predict selectivities. Its 22 activation energies are 30 kJ/mol (51%) too low on average. No molecule tested an oxidation, fluoride's attack on Si, or any bond of Si or Ge but Si–O, and nothing tested HfO₂, ZrO₂, a low-k film or any III–V compound but AlN. For Si–O bonds, ωB97M-V's barriers are 13 kJ/mol (19%) too high on average for four methylsiloxanes with H₃O⁺ and OH⁻, but 30 (30%) too low against six etch rates of silica. In our own tests, three new searches in place of the one, with an earlier and less thorough way of following them up, moved 102 barriers by 4 kJ/mol (6%) on average, 13 of them by over 10, and by at most 26. Converging and vibrating the structures again in a triple-zeta basis on every atom moved 21 smaller cases' barriers by 1.2 kJ/mol (1.4%) on average, and by at most 4. The forces leave out the grid's response. Adding it, on a finer grid, moved 34 structures' free energies by 0.3 kJ/mol on average (0.4% of a typical barrier), and by at most 3.", "separate_reactants": {"about": "The zero of every level is the cluster alone at 1 mol/L, and the etchant together with its waters at 1 mol/L, each in the continuum.", "cluster": {"centre": "Si2", "centre's_charge": 1.81, "centre's_neighbours": [{"atoms": "Si2–O10", "group": "O(Si), which leaves", "length_ang": 1.669, "bond_order": 0.7, "charge": -1.01, "hydrogen_bonds_accepted": 0}, {"atoms": "Si2–C1", "group": "CH₃", "length_ang": 1.817, "bond_order": 0.87, "charge": -0.92, "angle_from_the_leaving_atom": 115}, {"atoms": "Si2–O3", "group": "O(Si)", "length_ang": 1.669, "bond_order": 0.7, "charge": -1.01, "hydrogen_bonds_accepted": 0, "angle_from_the_leaving_atom": 104}, {"atoms": "Si2–O11", "group": "O(Si)", "length_ang": 1.669, "bond_order": 0.7, "charge": -1.01, "hydrogen_bonds_accepted": 0, "angle_from_the_leaving_atom": 104}], "highest_filled_eV": -11.878, "lowest_empty_eV": 0.88}, "etchant_with_its_waters": {"molecules": "H₃PO₄ + 3 H₂O", "highest_filled_eV": -11.023, "imaginary_modes_counted_as_real_per_cm": ["14i"]}}, "mechanism": "associative: the centre takes a new group, and the bond breaks afterwards", "lowest_path_found": [{"point": "the reactants' complex", "molecules": "Si₄CH₆O₆ + H₃PO₄ + 3 H₂O", "free_energy_at_25_C_kJ_per_mol": {"ωB97M-V": 30.9, "PBE0-D3(BJ)": 24.9, "r²SCAN-D4": 27.4, "LC-ωPBE-D3(BJ)": 28.6, "ωB97M-V in C-PCM": 36.4}, "energy_without_thermal_terms_by_ωB97M-V_kJ_per_mol": -33.6, "centre": "Si2", "centre's_charge": 1.8, "centre's_neighbours": [{"atoms": "Si2–O10", "group": "O(Si), which leaves", "length_ang": 1.674, "bond_order": 0.68, "charge": -0.99, "hydrogen_bonds_accepted": 1}, {"atoms": "Si2–C1", "group": "CH₃", "length_ang": 1.814, "bond_order": 0.88, "charge": -0.91, "angle_from_the_leaving_atom": 115}, {"atoms": "Si2–O3", "group": "O(Si)", "length_ang": 1.675, "bond_order": 0.69, "charge": -1.0, "hydrogen_bonds_accepted": 1, "angle_from_the_leaving_atom": 103}, {"atoms": "Si2–O11", "group": "O(Si)", "length_ang": 1.663, "bond_order": 0.71, "charge": -1.0, "hydrogen_bonds_accepted": 0, "angle_from_the_leaving_atom": 104}]}, {"point": "saddle 1", "what": "Between the two ends of its descents, Si2–O16 forms and H28 moves from O15 to O17.", "unstable_mode_per_cm": "519i", "that_mode_mostly_changes": ["O15–H28", "O17–H28"], "free_energy_at_25_C_kJ_per_mol": {"ωB97M-V": 63.3, "PBE0-D3(BJ)": 56.5, "r²SCAN-D4": 54.1, "LC-ωPBE-D3(BJ)": 57.2, "ωB97M-V in C-PCM": 60.6}, "energy_without_thermal_terms_by_ωB97M-V_kJ_per_mol": 4.3, "note": "By ωB97M-V, with the thermal terms, it lies under a neighbouring minimum, and so is no barrier from that side.", "centre": "Si2", "centre's_charge": 1.74, "centre's_neighbours": [{"atoms": "Si2–O10", "group": "O(Si), which leaves", "length_ang": 1.782, "bond_order": 0.55, "charge": -1.03, "hydrogen_bonds_accepted": 0}, {"atoms": "Si2–C1", "group": "CH₃", "length_ang": 1.852, "bond_order": 0.84, "charge": -0.89, "angle_from_the_leaving_atom": 95}, {"atoms": "Si2–O3", "group": "O(Si)", "length_ang": 1.711, "bond_order": 0.63, "charge": -0.99, "hydrogen_bonds_accepted": 1, "angle_from_the_leaving_atom": 93}, {"atoms": "Si2–O11", "group": "O(Si)", "length_ang": 1.713, "bond_order": 0.64, "charge": -0.99, "hydrogen_bonds_accepted": 1, "angle_from_the_leaving_atom": 93}, {"atoms": "Si2–O16", "group": "O(P)", "length_ang": 1.943, "bond_order": 0.38, "charge": -0.98, "hydrogen_bonds_accepted": 0, "angle_from_the_leaving_atom": 178}], "other_changing_bonds": [{"atoms": "O15–H28", "length_ang": 1.218, "bond_order": 0.41}, {"atoms": "O17–H28", "length_ang": 1.192, "bond_order": 0.42}]}, {"point": "intermediate 1", "what": "an adduct", "molecules": "Si₄CH₈PO₁₀⁻ + H₃O⁺ + 2 H₂O", "free_energy_at_25_C_kJ_per_mol": {"ωB97M-V": 67.1, "PBE0-D3(BJ)": 60.5, "r²SCAN-D4": 60.6, "LC-ωPBE-D3(BJ)": 62.4, "ωB97M-V in C-PCM": 68.4}, "energy_without_thermal_terms_by_ωB97M-V_kJ_per_mol": -4.4, "centre": "Si2", "centre's_charge": 1.75, "centre's_neighbours": [{"atoms": "Si2–O10", "group": "O(Si), which leaves", "length_ang": 1.709, "bond_order": 0.64, "charge": -0.99, "hydrogen_bonds_accepted": 1}, {"atoms": "Si2–C1", "group": "CH₃", "length_ang": 1.857, "bond_order": 0.84, "charge": -0.89, "angle_from_the_leaving_atom": 126}, {"atoms": "Si2–O3", "group": "O(Si)", "length_ang": 1.782, "bond_order": 0.55, "charge": -1.03, "hydrogen_bonds_accepted": 0, "angle_from_the_leaving_atom": 93}, {"atoms": "Si2–O11", "group": "O(Si)", "length_ang": 1.723, "bond_order": 0.62, "charge": -0.99, "hydrogen_bonds_accepted": 1, "angle_from_the_leaving_atom": 108}, {"atoms": "Si2–O16", "group": "O(P)", "length_ang": 1.917, "bond_order": 0.4, "charge": -0.98, "hydrogen_bonds_accepted": 0, "angle_from_the_leaving_atom": 85}]}, {"point": "saddle 2", "what": "Between the two ends of its descents, Si2–O10 breaks, H27 moves from O18 to O10 and H34 moves from O19 to O18.", "unstable_mode_per_cm": "340i", "that_mode_mostly_changes": ["O19–H34", "O18–H34"], "free_energy_at_25_C_kJ_per_mol": {"ωB97M-V": 71.8, "PBE0-D3(BJ)": 67.9, "r²SCAN-D4": 62.4, "LC-ωPBE-D3(BJ)": 65.7, "ωB97M-V in C-PCM": 78.0}, "energy_without_thermal_terms_by_ωB97M-V_kJ_per_mol": 9.4, "centre": "Si2", "centre's_charge": 1.73, "centre's_neighbours": [{"atoms": "Si2–O10", "group": "O(Si), which leaves", "length_ang": 1.931, "bond_order": 0.42, "charge": -1.01, "hydrogen_bonds_accepted": 1}, {"atoms": "Si2–C1", "group": "CH₃", "length_ang": 1.858, "bond_order": 0.84, "charge": -0.89, "angle_from_the_leaving_atom": 90}, {"atoms": "Si2–O3", "group": "O(Si)", "length_ang": 1.679, "bond_order": 0.68, "charge": -1.0, "hydrogen_bonds_accepted": 0, "angle_from_the_leaving_atom": 93}, {"atoms": "Si2–O11", "group": "O(Si)", "length_ang": 1.701, "bond_order": 0.65, "charge": -1.0, "hydrogen_bonds_accepted": 0, "angle_from_the_leaving_atom": 87}, {"atoms": "Si2–O14", "group": "O(P)", "length_ang": 1.837, "bond_order": 0.46, "charge": -0.98, "hydrogen_bonds_accepted": 0, "angle_from_the_leaving_atom": 175}], "other_changing_bonds": [{"atoms": "O10–H27", "length_ang": 1.6, "bond_order": 0.15}, {"atoms": "O18–H34", "length_ang": 1.157, "bond_order": 0.47}, {"atoms": "O19–H34", "length_ang": 1.272, "bond_order": 0.36}]}, {"point": "the products' complex", "molecules": "Si₄CH₉PO₁₀ + 3 H₂O", "free_energy_at_25_C_kJ_per_mol": {"ωB97M-V": -43.7, "PBE0-D3(BJ)": -54.5, "r²SCAN-D4": -56.7, "LC-ωPBE-D3(BJ)": -48.5, "ωB97M-V in C-PCM": -48.8}, "energy_without_thermal_terms_by_ωB97M-V_kJ_per_mol": -106.4, "centre": "Si2", "centre's_charge": 1.84, "centre's_neighbours": [{"atoms": "Si2–O10", "group": "OH(Si), which leaves", "length_ang": 4.828, "bond_order": 0, "charge": -0.92, "hydrogen_bonds_accepted": 0}, {"atoms": "Si2–C1", "group": "CH₃", "length_ang": 1.824, "bond_order": 0.85, "charge": -0.93}, {"atoms": "Si2–O3", "group": "O(Si)", "length_ang": 1.652, "bond_order": 0.71, "charge": -1.0, "hydrogen_bonds_accepted": 0}, {"atoms": "Si2–O11", "group": "O(Si)", "length_ang": 1.653, "bond_order": 0.71, "charge": -1.0, "hydrogen_bonds_accepted": 0}, {"atoms": "Si2–O15", "group": "O(P)", "length_ang": 1.647, "bond_order": 0.69, "charge": -0.96, "hydrogen_bonds_accepted": 0}]}], "barrier": {"at_25_C_kJ_per_mol": {"ωB97M-V": 71.8, "PBE0-D3(BJ)": 67.9, "r²SCAN-D4": 62.4, "LC-ωPBE-D3(BJ)": 65.7, "ωB97M-V in C-PCM": 78.0}, "range_over_the_methods_kJ_per_mol": 15.6, "that_range_as_percent_of_ωB97M-V's_barrier": 22, "by_ωB97M-V_it_runs": "from the separate reactants to saddle 2", "its_parts_by_ωB97M-V_kJ_per_mol": {"energy_in_a_vacuum": -55.2, "the_continuum": 64.6, "zero_point_energy": 0.9, "thermal_enthalpy": -2.5, "minus_T_times_entropy": 63.9}, "the_same_rise_by_the_structures'_B3LYP-D4_kJ_per_mol": 60.8}, "rates": [{"celsius": 25, "barrier_by_ωB97M-V_kJ_per_mol": 71.8, "log10_of_the_rate_per_second_with_1_mol_per_L_of_etchant": {"ωB97M-V": 0.2, "PBE0-D3(BJ)": 0.9, "r²SCAN-D4": 1.9, "LC-ωPBE-D3(BJ)": 1.3, "ωB97M-V in C-PCM": -0.9}, "log10_of_the_dilute_rate_constant_from_the_separate_reactants_by_ωB97M-V_L_per_mol_s": 0.2}, {"celsius": 80, "barrier_by_ωB97M-V_kJ_per_mol": 83.7, "log10_of_the_rate_per_second_with_1_mol_per_L_of_etchant": {"ωB97M-V": 0.5, "PBE0-D3(BJ)": 1.1, "r²SCAN-D4": 1.9, "LC-ωPBE-D3(BJ)": 1.4, "ωB97M-V in C-PCM": -0.4}}, {"celsius": 160, "barrier_by_ωB97M-V_kJ_per_mol": 101.0, "log10_of_the_rate_per_second_with_1_mol_per_L_of_etchant": {"ωB97M-V": 0.8, "PBE0-D3(BJ)": 1.2, "r²SCAN-D4": 1.9, "LC-ωPBE-D3(BJ)": 1.5, "ωB97M-V in C-PCM": 0.0}}], "net_reaction": {"about": "That bond's reaction with the neutral reagent, between separate molecules in the continuum with no explicit water, each at 1 mol/L but for water, which is pure. Against eight measured equilibria, ωB97M-V's net reactions are 28 kJ/mol (109%) too favourable for the four in which HF replaces a borate's OH, and 6 (47%) off on average for the rest.", "smiles": "C[Si]12O[SiH]3O[SiH](O[SiH](O3)O1)O2 + O=P(O)(O)O >> C[Si]1(OP(=O)(O)O)O[SiH]2O[SiH](O)O[SiH](O2)O1", "free_energy_at_25_C_kJ_per_mol": {"ωB97M-V": -47.8, "PBE0-D3(BJ)": -55.3, "r²SCAN-D4": -56.4, "LC-ωPBE-D3(BJ)": -51.2, "CCSD(T)": -50.7, "ωB97M-V in C-PCM": -50.6}, "energy_without_thermal_terms_by_ωB97M-V_kJ_per_mol": -97.0}, "other_saddles_or_held_points": {"about": "These are the structures' own B3LYP-D4 energies, with no thermal terms, above the reactants' complex. None is on the paths above.", "list": [{"between": ["the reactants' complex", "the products' complex"], "is_a_saddle": true, "energy_kJ_per_mol": 63.6, "changing_bonds_ang": ["Si–O 2.45"]}]}, "starts_in_the_search": 9421, "series": ["SiR with three bridges to the cage Si₄O₆, in which what changes is the group R on the centre", "Si(CH₃)–O at a corner of the cage Si₄O₆, whose other corners bear H with each etchant"], "structures_ang": {"the separate cluster": ["C -1.206 2.587 0.229", "Si -0.441 0.945 0.084", "O -0.350 0.351 -1.473", "Si 0.327 -1.135 -1.731", "O 1.835 -1.046 -1.043", "Si 1.935 -0.588 0.550", "O 0.963 -1.664 1.360", "Si -0.617 -1.805 0.868", "O -0.523 -2.171 -0.749", "O -1.221 -0.267 0.925", "O 1.133 0.857 0.632", "H -1.220 2.907 1.283", "H -2.241 2.558 -0.146", "H -0.637 3.324 -0.358", "H 0.347 -1.543 -3.128", "H 3.298 -0.538 1.058", "H -1.383 -2.772 1.640"], "the reactants' complex": ["C -2.149 1.899 0.056", "Si -1.508 0.493 -0.895", "O -1.819 -1.010 -0.226", "Si -1.300 -2.372 -1.025", "O -1.902 -2.244 -2.559", "Si -1.564 -0.865 -3.421", "O 0.093 -0.760 -3.401", "Si 0.866 -0.754 -1.935", "O 0.340 -2.139 -1.177", "O 0.154 0.488 -1.094", "O -2.085 0.367 -2.450", "O 0.600 1.130 2.226", "P 2.179 1.063 2.235", "O 2.620 2.435 1.624", "O 2.611 -0.009 1.163", "O 2.766 0.847 3.578", "O 1.557 2.916 -0.695", "O -0.735 -1.135 2.443", "O 1.599 -2.370 1.530", "H -1.729 1.890 1.072", "H -3.247 1.844 0.121", "H -1.870 2.844 -0.435", "H -1.649 -3.612 -0.349", "H -2.137 -0.854 -4.758", "H 2.313 -0.650 -2.031", "H 0.104 0.268 2.368", "H 2.212 2.659 0.718", "H 2.265 -0.953 1.319", "H 0.897 3.625 -0.650", "H 1.045 2.101 -0.880", "H -1.255 -1.299 3.245", "H -1.368 -1.133 1.699", "H 0.757 -2.092 1.955", "H 1.339 -2.621 0.626"], "saddle 1": ["C -0.554 -0.306 2.712", "Si -0.589 0.440 1.018", "O 0.760 1.096 0.195", "Si 0.589 2.219 -0.991", "O -0.637 1.605 -1.951", "Si -2.154 1.383 -1.279", "O -2.532 2.808 -0.545", "Si -1.432 3.326 0.603", "O -0.039 3.572 -0.287", "O -1.146 2.046 1.551", "O -1.877 0.272 -0.099", "O -0.851 -2.955 -1.286", "P 0.350 -2.038 -0.884", "O 0.634 -1.037 -2.088", "O 1.580 -2.925 -0.821", "O 0.041 -1.289 0.393", "O 3.755 -1.961 -0.441", "O -3.102 -2.189 -0.310", "O 3.230 0.133 0.981", "H -1.208 -1.191 2.738", "H -0.875 0.406 3.483", "H 0.464 -0.656 2.941", "H 1.814 2.467 -1.741", "H -3.142 0.953 -2.260", "H -1.874 4.543 1.276", "H -1.762 -2.700 -0.891", "H 0.028 -0.279 -2.208", "H 2.680 -2.433 -0.648", "H 3.601 -1.105 0.093", "H 4.151 -1.698 -1.289", "H -2.814 -1.272 -0.103", "H -3.307 -2.598 0.545", "H 3.857 0.868 0.903", "H 2.362 0.496 0.691"], "intermediate 1": ["C 1.282 -2.344 1.662", "Si 0.931 -1.184 0.255", "O 2.289 -1.764 -0.742", "Si 2.702 -1.242 -2.216", "O 1.331 -1.404 -3.158", "Si -0.050 -0.792 -2.493", "O 0.293 0.817 -2.198", "Si 1.658 1.191 -1.304", "O 2.893 0.413 -2.074", "O 1.430 0.447 0.143", "O -0.210 -1.471 -1.003", "O -2.204 -1.694 2.822", "P -2.004 -0.796 1.520", "O -2.867 0.408 1.718", "O -2.508 -1.702 0.317", "O -0.532 -0.504 1.293", "O -1.833 2.573 -1.550", "O 0.566 2.430 1.886", "O -1.849 2.633 1.025", "H 1.394 -1.774 2.597", "H 0.416 -3.012 1.804", "H 2.178 -2.954 1.495", "H 3.865 -1.877 -2.829", "H -1.229 -0.961 -3.332", "H 1.858 2.630 -1.186", "H -1.689 -2.520 2.827", "H -0.885 2.589 1.376", "H -1.797 -1.771 -0.372", "H -1.815 2.639 0.001", "H -1.118 1.983 -1.869", "H 0.575 2.206 2.829", "H 0.893 1.626 1.421", "H -2.296 1.748 1.306", "H -1.669 3.432 -1.970"], "saddle 2": ["C -2.338 0.332 -1.025", "Si -0.773 0.624 -0.068", "O -0.375 2.149 0.511", "Si 0.495 2.393 1.875", "O 1.750 1.291 1.796", "Si 1.362 -0.337 1.716", "O 0.381 -0.602 3.021", "Si -1.012 0.320 3.041", "O -0.450 1.886 3.132", "O -1.678 0.143 1.568", "O 0.435 -0.485 0.382", "O 0.348 -1.446 -2.619", "P 0.924 -0.075 -2.489", "O 0.148 0.927 -1.628", "O 2.414 -0.179 -1.993", "O 0.960 0.682 -3.897", "O 3.387 1.779 -0.574", "O -2.180 -2.339 0.907", "O -0.779 -3.114 -0.916", "H -2.237 -0.593 -1.615", "H -2.470 1.153 -1.746", "H -3.230 0.252 -0.393", "H 0.971 3.762 2.034", "H 2.549 -1.183 1.713", "H -1.867 -0.017 4.176", "H 3.148 2.652 -0.922", "H -2.027 -1.375 1.199", "H 2.778 0.619 -1.485", "H 2.942 1.724 0.295", "H -0.348 -2.430 -1.518", "H 1.435 0.204 -4.598", "H -3.110 -2.411 0.630", "H -0.054 -3.640 -0.541", "H -1.499 -2.665 0.031"]}, "run_times": ["search by a learned potential (OrbMol-v2) plus a model of solvation (34 atoms): 754 s on 32 vCPUs (AMD EPYC).", "convergence of saddles, with the descents to their ends, by B3LYP-D4 in C-PCM water, in PySCF, 3 runs (34 atoms): 1,493 to 1,869 s each on 16 vCPUs (AMD EPYC).", "relaxation of the lowest candidates by B3LYP-D4 in C-PCM water, in PySCF, 4 runs (25 to 34 atoms): 569 to 1,058 s each on 16 vCPUs (AMD EPYC).", "vibrations by B3LYP-D4 in C-PCM water, in PySCF, 11 runs (25 to 34 atoms): 596 to 1,511 s each on 32 vCPUs (AMD EPYC, Intel Xeon).", "def2-TZVPD single points in PySCF, in four functionals in SMD water, and in ωB97M-V also in C-PCM and a vacuum, 6 runs (34 atoms): 849 to 1,135 s each on 16 vCPUs (AMD EPYC, Intel Xeon).", "search by a learned potential (OrbMol-v2) plus a model of solvation, 3 runs (17 to 25 atoms): 68 to 428 s each on 16 vCPUs (AMD EPYC, Intel Xeon).", "relaxation of the lowest candidates by B3LYP-D4 in C-PCM water, in PySCF (17 atoms): 97 s on 8 vCPUs (AMD EPYC).", "vibrations by B3LYP-D4 in C-PCM water, in PySCF, 2 runs (17 atoms): 212 to 527 s each on 16 vCPUs (AMD EPYC).", "relaxation of the lowest candidates by B3LYP-D4 in C-PCM water, in PySCF, 2 runs (8 to 17 atoms): 66 to 276 s each on 4 vCPUs (AMD EPYC).", "search by a learned potential (OrbMol-v2) plus a model of solvation (8 atoms): 161 s on 4 vCPUs (AMD EPYC).", "vibrations by B3LYP-D4 in C-PCM water, in PySCF (8 atoms): 79 s on 4 vCPUs (AMD EPYC).", "def2-TZVPD single points in PySCF, in four functionals in SMD water, and in ωB97M-V also in C-PCM and a vacuum, 3 runs (8 to 17 atoms): 177 to 946 s each on 4 vCPUs (AMD EPYC).", "def2-TZVPD single points in PySCF, in four functionals in SMD water, and in ωB97M-V also in C-PCM and a vacuum (25 atoms): 1,057 s on 8 vCPUs (Intel Xeon)."]}